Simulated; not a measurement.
{"formula": "Sr4Cr3O10", "space_group": "I4/mmm", "property": "band gap", "method": {"name": "HSE06, without phonons or spin–orbit coupling", "program": "dft", "known_error": "In our tests on 44 magnetic insulators of 3d metals, HSE06 missed the measured gap, mostly an edge of absorption, by 0.7 eV on average, and was usually too wide."}, "notes": ["Whether the gap is direct is judged in the zone of the magnetic cell, which is twice as large as the crystal's primitive cell and folds its bands.", "HSE06 can hold up moments and open a false gap in a compound that is really a metal, as many with one d electron or a mixed valence are.", "The remaining notes are on the crystal's structure and ground state.", "r²SCAN+U can choose the wrong magnetic order, or give one to a crystal that really has none."], "values": {"band_gap_eV": 2.05, "gap_type": "indirect", "least_direct_gap_eV": 2.08, "sizes_of_the_largest_moments_within_atomic_spheres_μB": {"Cr": 1.65}}, "structure": {"cell": {"a": 3.858, "c": 27.247}, "sites": [["Sr", "4e", 0, 0, 0.2998], ["Sr", "4e", 0, 0, 0.4324], ["Cr", "2a", 0, 0, 0], ["Cr", "4e", 0, 0, 0.1384], ["O", "4c", 0, 0.5, 0], ["O", "4e", 0, 0, 0.0685], ["O", "4e", 0, 0, 0.2074], ["O", "8g", 0, 0.5, 0.1374]], "relaxed_in": "r²SCAN+U (U = 1 eV on Cr)", "starting_structure": "a calculated one from the Open Quantum Materials Database"}, "ground_state": {"method": "r²SCAN+U", "program": "dft", "energy_above_hull_meV_per_atom": 20, "band_gap_eV": 0.29, "magnetic_order": "antiferromagnetic"}, "run_times": {"this_property": ["HSE06 single point with band energies, 3 runs (34 atoms, 36 k-points, spin-polarised): from 7.7 min (bands at 2 k-points) to 10 min (bands at 10 k-points) on 32 vCPUs (AMD EPYC), summing to 26 min."]}}